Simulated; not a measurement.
{"formula": "Ba3SrS", "space_group": "Pm-3m", "property": "Bader charges", "method": {"name": "r²SCAN+rVV10, with Bader's analysis of the density", "program": "our DFT code", "known_error": "In our tests on over 100 crystals, our DFT code's and VASP's mean charges of an element differed by 0.01 e in the median, and by about 0.3 e at most, in perchlorates, where our DFT code's match a calculation with all the electrons."}, "notes": ["A Bader charge is not an oxidation state: in a salt it's usually smaller, and in an alloy it also counts how the atoms share the space.", "Our own script averages the atoms' charges, and gives any maximum of the density on a bond between two like atoms of a non-metal or metalloid to those atoms.", "Electrons between the atoms, as in an electride, count as an atom's unless the density has a maximum there."], "values": {"mean_charges_e": {"Ba": 0.8, "Sr": -0.84, "S": -1.54}, "mean_basin_volumes_Å3": {"Ba": 45.2, "Sr": 82.7, "S": 37.2}}, "structure": {"cell": {"a": 6.346}, "sites": [["Ba", "3c", 0, 0.5, 0.5], ["Sr", "1a", 0, 0, 0], ["S", "1b", 0.5, 0.5, 0.5]], "relaxed_in": "r²SCAN+rVV10", "starting_structure": "a calculated one from the Alexandria database"}, "ground_state": {"method": "r²SCAN+rVV10", "program": "our DFT code", "energy_above_hull_meV_per_atom": 105, "magnetic_order": "none"}, "run_times": {"this_property": ["Our DFT code, r²SCAN+rVV10 single point with Bader charges (5 atoms, 500 k-points): 19 s on 4 vCPUs (Intel Xeon)."]}}